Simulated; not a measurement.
{"formula": "LaRh2Bi2", "space_group": "P2_1/m", "property": "surface energy and work function", "of": {"face": "(0 1 0)", "termination": "LaRh2Bi2, with LaRh2Bi2 at 2.40 Å beneath it as cut"}, "method": {"name": "r²SCAN on a slab", "program": "dft"}, "notes": ["The cut breaks 12.1 La–Bi (3.58 to 3.66 Å), 12.1 La–Rh (3.48 to 3.71 Å), 8.1 Rh–Bi (2.71 to 2.73 Å), 2.0 Bi–Bi (3.40 Å) and 2.0 Rh–Rh (2.95 Å) bonds per nm², for the two new faces together.", "The slab is bare and stoichiometric. A learned potential (PET-OMat) chose its cut and starting positions, from which r²SCAN relaxed it.", "The values leave out spin–orbit coupling."], "caution": "Some of these results are doubtful; see the notes after them.", "structure": {"cell": {"a": 4.846, "b": 4.793, "c": 10.235, "beta": 92.8}, "sites": [["La", "2e", 0.2209, 0.25, 0.2381], ["Rh", "2e", 0.2602, 0.25, 0.6226], ["Rh", "2e", 0.8249, 0.25, 0.0089], ["Bi", "2e", 0.3029, 0.25, 0.8813], ["Bi", "2e", 0.7491, 0.25, 0.5005]], "relaxed_in": "r²SCAN", "starting_structure": "a calculated one from the Alexandria database", "slab": {"atoms": 30, "thickness_A": 14.4, "surface_cell": {"a": 4.85, "b": 10.23, "gamma": 92.8}}}, "values": {"surface_energy_J_per_m2": null, "work_function_eV": null}, "ground_state": {"method": "r²SCAN", "program": "dft", "energy_above_hull_meV_per_atom": 13, "magnetic_order": "none"}, "notes_on_the_results": {"notes": ["More than 3.5 Å below the face, neighbouring atoms move 0.7 Å against each other as the slab relaxes, so it may no longer be a piece of this crystal. So its figures are unreliable, and none is given as a value.", "The remaining notes are on the crystal's structure and ground state.", "Learned potentials relaxed some other structures of this formula and put them higher, and DFT didn't calculate them, so one may still be lower."], "on_the_method": {"known_error": "None applies, since it gives no value."}}, "run_times": {"this_property": ["The learned potential PET-OMat, first guess at the structure, which DFT may not use (10 atoms): 11 s on 4 vCPUs (AMD EPYC).", "The learned potential PET-OMat, screening and relaxations of candidate slabs, 3 runs (at most 112 atoms): from 46 s (1 face) to 6.7 min (14 faces) on 16 vCPUs, summing to 8.7 min.", "r²SCAN relaxation in a fixed cell, 4 runs (cell with vacuum): from 55 s (30 atoms, 32 k-points, 6 steps) to 3.0 min (40 atoms, 36 k-points, 11 steps) on 16 vCPUs, summing to 6.3 min.", "r²SCAN single point, 8 runs: from 22 s (10 atoms, 1,008 k-points) to 95 s (20 atoms, 144 k-points, cell with vacuum) on 16 vCPUs, summing to 7.5 min.", "Together these used 6.0 vCPU-hours.", "These runs were for 4 cuts of its faces together."]}}